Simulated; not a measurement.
{"formula": "Cs4KCuSb2", "space_group": "R-3m", "property": "relaxed structure and formation energy", "method": {"name": "r²SCAN+rVV10", "program": "dft"}, "notes": ["A learned potential took the relaxation's first steps, and DFT finished it. No distortion of lower symmetry was looked for, except any that an order of spins or orbitals brings, so the crystal may be unstable against one.", "The values with spin–orbit coupling rest on a further run, with no atom moved. All the others leave it out.", "The hull is built from a list of measured and predicted phases of these elements, in the same method. Most of those were relaxed by a learned potential and then loosely by DFT, which in a few left the potential's cell as it was.", "In our tests the cohesive energies of 22 transition metals missed by 0.4 eV per atom on average, and a compound carries its elements' errors in proportion.", "A label such as Cs1 counts that element's sites, in the structure's order.", "The formation energy is relative to bcc Cs, bcc K, fcc Cu and rhombohedral Sb.", "Our list of phases has no other structure of this formula, so none was compared.", "Without spin–orbit coupling, a narrow gap in r²SCAN+rVV10 of a compound of Sb, Te, Hg or Tl can be too wide as well as too narrow."], "values": {"formation_energy_eV_per_atom": -0.466, "energy_above_hull_meV_per_atom": 58, "cohesive_energy_eV_per_atom": 2.19, "band_gap_eV": 1.05, "gap_is_direct": false, "least_direct_gap_eV": 1.36, "density_g_per_cm3": 4.31, "volume_Å3_per_atom": 42.3, "magnetic_order": "none", "formation_energy_with_spin_orbit_eV_per_atom": -0.468, "band_gap_with_spin_orbit_eV": 1.04, "least_direct_gap_with_spin_orbit_eV": 1.24, "dimensions_of_bonding": 3, "is_polar": false, "nearest_neighbours_Å": {"Cu–Sb": 2.48, "Cs–Cu": 3.74, "Cs–Sb": 3.77, "Cs–K": 3.93}, "neighbours": {"Cs1": "3 Cu at 3.74 Å, 7 Cs (3 at 3.93, 1 at 4.12 and 3 at 4.56 Å), 3 Sb at 4.08 Å and 1 K at 4.13 Å [3 more Sb at 4.86 Å]", "Cs2": "4 Sb (1 at 3.77 and 3 at 3.79 Å), 3 K at 3.93 Å and 7 Cs (1 at 4.12, 3 at 4.56 and 3 at 4.64 Å)", "K": "8 Cs (6 at 3.93 and 2 at 4.13 Å)", "Cu": "2 Sb at 2.48 Å (180° apart) and 6 Cs at 3.74 Å", "Sb": "1 Cu at 2.48 Å and 7 Cs (1 at 3.77, 3 at 3.79 and 3 at 4.08 Å) [3 more Cs at 4.86 Å]"}, "lowest_mixture_of_other_formulas": [{"formula": "Cs2Sb", "space_group": "Pnma", "share_of_atoms": 0.375, "formation_energy_eV_per_atom": -0.616, "structure_is_from": "the Materials Project"}, {"formula": "CsK2Sb", "space_group": "Fm-3m", "share_of_atoms": 0.25, "formation_energy_eV_per_atom": -0.595, "structure_is_from": "the Materials Project"}, {"formula": "Cs3Sb", "space_group": "Pmmn", "share_of_atoms": 0.25, "formation_energy_eV_per_atom": -0.578, "structure_is_from": "our own calculations"}, {"formula": "Cu", "share_of_atoms": 0.125}], "energy_above_that_mixture_meV_per_atom": 58}, "structure": {"cell": {"a": 6.358, "c": 28.998}, "sites": [["Cs", "6c", 0, 0, 0.1424], ["Cs", "6c", 0, 0, 0.2845], ["K", "3a", 0, 0, 0], ["Cu", "3b", 0, 0, 0.5], ["Sb", "6c", 0, 0, 0.4144]], "relaxed_in": "r²SCAN+rVV10", "before_relaxation": {"source": "a calculated one from the Open Quantum Materials Database", "space_group": "R-3m", "cell": {"a": 6.484, "c": 29.768}, "sites": [["Cs", "6c", 0, 0, 0.1393], ["Cs", "6c", 0, 0, 0.2841], ["K", "3a", 0, 0, 0], ["Cu", "3b", 0, 0, 0.5], ["Sb", "6c", 0, 0, 0.415]]}}, "notes_on_the_results": {"notes": ["No moments survive from a start with parallel spins.", "The band gap is indirect, from the zone-boundary point k = (0.5, 0, 0.5) to Γ. The least direct gap lies at Γ. Here k is in the reciprocal axes of the conventional cell."], "on_the_method": {"known_error": "On compounds with a large volume per atom in our tests, it missed measured formation enthalpies by 0.06 eV per atom and volumes by 1.7% on average. Its competing phases and elements may have used any of our builds. Put on one zero, their energies agreed within 0.13 meV per atom in nine of ten, but about one magnetic run in fifty ended in another state."}}, "run_times": {"relaxation_and_ground_state": ["The learned potential PET-MAD, first guess at the structure, which DFT may not use (8 atoms): 8 s on 4 vCPUs (AMD EPYC).", "r²SCAN+rVV10 single point, 2 runs (8 atoms): 5 s (25 k-points) and 14 s (36 k-points, spin-polarised) on 4 vCPUs (Intel Xeon).", "r²SCAN+rVV10 relaxation (8 atoms, 36 k-points, 6 steps): 28 s on 4 vCPUs (Intel Xeon).", "r²SCAN+rVV10 relaxation (8 atoms, 108 k-points, 3 steps): 9 s on 16 vCPUs (Intel Xeon).", "r²SCAN+rVV10 single point with band energies, 2 runs (8 atoms, 36 k-points): 10 s (bands at 40 k-points) and 15 s (bands at 27 k-points) on 4 vCPUs.", "r²SCAN+rVV10+SOC single point with band energies (8 atoms, 25 k-points, bands at 8 k-points): 9 s on 16 vCPUs (Intel Xeon).", "Together these used 10 vCPU-minutes."]}}